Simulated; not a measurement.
{"fragment": "HI", "formula": "HI", "face": "tetragonal WSi₂(112)", "about": "Part of a network of reactions for the thermal atomic layer deposition of WSi2 on itself. The slab was cut from the crystal at rev-vdW-DF2's lattice (a = 3.226, c = 7.858 Å), and is 8.4 Å thick, with its lowest 57% of atoms held and Si outermost. In rev-vdW-DF2 it had the lowest surface energy of 19 endings of 9 low-index faces that aren't polar, each in its smallest cell, at chemical potentials midway between those of the film's equilibria with its two neighbouring solids. In rev-vdW-DF2's tests of this slab with Cl, CO and an adatom, a finer k-mesh than the energies' moved an energy of adsorption by up to 0.005 eV (0.3%), a wider cell (where the site was the same) by 0.04 eV (2.4%), and more held layers by 0.09 eV (5.5%), where the percentages are of those energies' mean size. Its outer atoms shift off their symmetric places, in patterns that lie within 0.02 eV a cell of one another. The film is taken to be this form of the crystal, though it may grow in another, or be amorphous.", "method": "Plane-wave PAW DFT. rev-vdW-DF2 made the structures and vibrations, from starts that learned potentials proposed, and r²SCAN+rVV10, optB88-vdW and RPBE are single points on those structures. optB88-vdW is close kin to rev-vdW-DF2, so their agreement shows little, and RPBE has no dispersion, so it binds large fragments too weakly. A star marks what is adsorbed. Each fragment is alone in its cell on a clean face, where a film that grows is crowded and rough. Energies are electronic, with no zero-point energy unless they say so. The slab is W24Si60, with its lowest 48 atoms held, in a cell of 1.24 nm² by 25 Å, with a dipole correction. Its k-mesh is 2×2 shifted for structures and 3×3 for energies, which are extrapolated from a Gaussian smearing of 0.2 eV. Each energy had a search for lower electronic states. rev-vdW-DF2's also tested for a magnet, and the other methods have spin only where it found one. Free molecules and solids were relaxed in rev-vdW-DF2 too, in cells and meshes of their own, and each method has one cutoff for them and the slab. Atoms count as bonded within 1.22 times the sum of their covalent radii plus 0.1 Å, and hollows of different stacking aren't told apart. Wavenumbers are with the slab held still, so by the reduced mass the stretch of a bond to one of its atoms is too low, by up to about half where that atom is much the lighter.", "search": "The learned potential PET-MAD relaxed 32 starts, which were made by docking it at random sites. It then tried 16 changes to the lowest. Another learned potential relaxed 48 more starts. DFT relaxed 5 of the proposed structures.", "known_errors": ["Against 9 binding energies of H, O and small molecules on Ru, Rh and Ir, derived from measurements, the mean absolute error was 0.33 eV (29% of the mean size) in rev-vdW-DF2, 0.49 (43%) in r²SCAN+rVV10, 0.33 (29%) in optB88-vdW and 0.29 (25%) in RPBE. In rev-vdW-DF2, all of them were too strong. RPBE's error is mostly that of NH₃ and two alkanes, which it binds too weakly or not at all. In rev-vdW-DF2, 7 differences between them of over 0.2 eV (0.61 on average) were 25% off, and 100% had the right sign. So rev-vdW-DF2 missed our pass mark (0.2 eV and 25%, with differences under 50% off and 85% right in sign). Trends between faces are barely tested. No measured case had a halogen, a precursor or a large ligand, or was on Mo or a compound.", "A random 75 early fragments were searched again, about three times as hard and from another seed. In rev-vdW-DF2 that found a state over 0.1 eV lower (3% of a mean formation energy) in 6 of them, by at most 0.8 eV. The larger ones among them had had about 50 to 65 starts on PET-MAD, where later ones have 112."], "first_starts_that_became_something_else_on_PET-MAD": {"H* + I*": 15}, "adsorption_energy_eV": {"reaction": "HI(g) → HI*", "rev-vdW-DF2": -0.34, "r²SCAN+rVV10": -0.36, "optB88-vdW": -0.37, "RPBE": 0.03, "range": "0.40 eV, 145% of their mean size (0.03 eV without RPBE)", "signs": "too near zero to tell"}, "desorption": {"about": "Whole, by detailed balance with an ideal gas, assuming that every collision sticks with no barrier, on 15 sites a nm². It may react sooner. The adsorbate's atoms vibrate harmonically on a rigid slab, with imaginary modes and those under 50 cm⁻¹ raised to that, which understates the entropy of what is loosely bound.", "°C": [200, 300, 400], "rev-vdW-DF2_zero_point_change_on_adsorbing_eV": 0.02, "free_energy_of_adsorption_at_10_Pa_eV": {"rev-vdW-DF2": [0.72, 0.93, 1.14], "r²SCAN+rVV10": [0.7, 0.91, 1.13], "optB88-vdW": [0.69, 0.9, 1.11]}, "log10_rate_constant_per_s": {"rev-vdW-DF2": [11.5, 12.0, 12.3], "r²SCAN+rVV10": [11.3, 11.8, 12.2], "optB88-vdW": [11.2, 11.7, 12.1], "range": [0.3, 0.3, 0.2]}, "unbound_at_this_structure_or_too_weakly_bound_for_a_rate_in": ["RPBE"]}, "in_rev-vdW-DF2": {"bonded": "no bond to the slab", "bonds_to_the_slab_Å": "none, and the nearest contact is 2.65 Å", "own_bonds_Å": {"I1–H2": 1.68}, "bader_charge_e": -0.04, "bader_charges_e": {"I1": -0.01, "H2": -0.03}, "work_function_eV": {"clean": 4.63, "with_it": 4.61}, "largest_move_of_a_slab_atom_Å": 0.07, "wavenumbers_cm-1": "12 17 35 324 345 1732", "structure_Å": "I1 0.00 0.00 3.05; H2 -0.84 -0.79 1.83"}, "doubts": ["Some of these results are doubtful; see the notes after them."], "notes_on_the_results": {"doubts": ["In DFT 4 of its 5 starts didn't stay whole, and the lowest of those became H* + I*, so this minimum may be a high and short-lived one, whose energy is no guide to how strongly the face binds it."]}, "run_times": ["a search for a fragment's poses with the learned potential PET-MAD (86 atoms): 104 s on 16 vCPUs (AMD EPYC).", "relaxations with a learned potential, and not DFT (86 atoms): 6 s on one shared H100.", "rev-vdW-DF2 relaxation of a slab, 6 runs (84 to 86 atoms): 26 to 1,472 s each on 16 vCPUs (AMD EPYC, Intel Xeon).", "rev-vdW-DF2 single point on a slab, with a search for lower electronic states, 3 runs (84 to 86 atoms): 16 to 584 s each on 16 vCPUs (AMD EPYC, Intel Xeon).", "r²SCAN+rVV10 single point on a slab, with a search for lower electronic states, 2 runs (84 to 86 atoms): 82 to 223 s each on 16 vCPUs (AMD EPYC, Intel Xeon).", "optB88-vdW single point on a slab, with a search for lower electronic states, 2 runs (84 to 86 atoms): 29 to 39 s each on 16 vCPUs (AMD EPYC).", "RPBE single point on a slab, with a search for lower electronic states, 2 runs (84 to 86 atoms): 19 to 44 s each on 16 vCPUs (AMD EPYC, Intel Xeon).", "rev-vdW-DF2 force constants of an adsorbate by finite differences in the DFT code (86 atoms): 310 s on 16 vCPUs (AMD EPYC)."]}